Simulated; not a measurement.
{"material": "amorphous Hf₂₁Te₇₉ oxide", "family": "optical oxide films and glasses", "design": {"base": "Te", "second": "Hf", "second_percent": 21, "third": null, "third_percent": 0, "fourth": null, "fourth_percent": 0}, "nominal_atomic_percent": {"Hf": 7.0, "O": 66.67, "Te": 26.33}, "method": "One cell of this glass, which learned potentials quenched from the melt and DFT then relaxed. One cell's values scatter about the glass's. Springs kept the hot anions from pairing. So fast a quench leaves more disorder than a real glass has, and the composition may really crystallise or unmix. VASP then calculated the cells in r²SCAN+rVV10 at one k-point, without spin. A cell counts as relaxed if no force is over 0.15 eV/Å. A learned potential proposes how the ions follow a strain or a field, and directions in which it slides are pinned. That can leave one cell's modulus a fifth too high. The moduli are Voigt's averages, an upper bound. Neighbours are counted within 1.32 times the cation's usual distance to its three nearest anions, and their means are over the cations. The mean bond length averages each kind of bond's median. The formation energy is from the elements' crystals and molecules, whose runs had their own cutoff and k-meshes, with no correction. The electrons' responses are plain r²SCAN's. The spectrum is of independent electrons on a finer mesh, with the empty bands raised by HSE06's shift. Tauc's line is fitted where α is 30,000 to 200,000 per cm, and no gap is given where it ends well below the cells' lowest transitions. The index is at 633 nm, from ε∞ in a finite field, with that spectrum's dispersion.", "check_against_measurements": {"summary": "Against measurements on dense films and bulk glasses of oxides and oxynitrides, this method's mean error, and its root-mean-square error in a change, were: density 1% low and 5% (45 cases); Young's modulus 18% low and 21% (29 cases); index 1% high and 3% (34 cases); dielectric constant κ 3% low and 37% (76 cases); Tauc gap 13% low and 23% (31 cases, and 1 with no value). Over amorphous materials of all sorts, they were 1% high and 2% for 50 bond lengths, and 1% high and 13% for 53 coordination numbers. No formation energy or thermal conductivity was compared.", "properties": {"density": {"bar": "met", "least_change_taken_as_resolved": "12%"}, "Young's modulus": {"bar": "missed, with an error in a change of 21% (23% among films), against a bar of 11% and 64% for predicting no change", "least_change_taken_as_resolved": "26%"}, "refractive index": {"bar": "missed, with an error in a change of 4.1% among films, against a bar of 3.5% and 19% for predicting no change", "least_change_taken_as_resolved": "7%"}, "dielectric constant κ": {"bar": "missed, with an error in a change of 37% (45% among films), against a bar of 15% and 90% for predicting no change", "least_change_taken_as_resolved": "57%"}, "Tauc gap": {"bar": "missed, with an error in a change of 23%, against a bar of 9% and 39% for predicting no change", "least_change_taken_as_resolved": "26%"}, "mean bond length": {"bar": "missed, with an error in a change of 2.7% among films, against a bar of 2% and 22% for predicting no change", "least_change_taken_as_resolved": "4%"}, "mean coordination number": {"bar": "missed, with an error in a change of 13% (15% among films), against a bar of 10% and 69% for predicting no change", "least_change_taken_as_resolved": "17%"}}}, "atoms_in_the_cell": {"Hf": 7, "O": 66, "Te": 26}, "density_g_per_cm3": 5.93, "youngs_modulus_gpa": 56.734, "mean_coordination": 4.515, "mean_bond_length_angstrom": 2.008, "formation_energy_ev_per_atom": -1.658, "bulk_modulus_gpa": 37.281, "shear_modulus_gpa": 22.76, "failures": [], "structure_from_the_learned_potential": {"cubic_cell_side_angstrom": 11.53, "positions_angstrom": {"Hf": [[9.518, 1.328, 5.576], [8.315, 6.999, 7.353], [6.847, 2.63, 9.907], [5.653, 0.297, 1.616], [10.997, 5.862, 1.535], [1.989, 5.203, 6.791], [4.36, 10.074, 4.2]], "O": [[5.358, 9.759, 2.193], [2.306, 7.227, 9.422], [8.661, 1.607, 9.933], [7.762, 4.266, 9.254], [9.747, 1.977, 1.161], [8.463, 7.632, 5.188], [3.231, 1.556, 9.654], [5.007, 2.263, 1.871], [5.057, 3.649, 10.04], [10.264, 11.209, 11.137], [0.601, 5.411, 8.324], [4.463, 6.342, 10.715], [7.67, 0.417, 6.105], [5.041, 10.79, 6.227], [10.082, 6.919, 11.484], [5.694, 7.047, 1.984], [0.917, 8.745, 11.236], [5.941, 1.065, 11.094], [9.531, 6.111, 8.817], [0.863, 3.452, 6.402], [3.129, 3.897, 7.952], [6.826, 8.489, 7.197], [0.355, 4.256, 2.378], [7.308, 10.601, 0.892], [5.892, 8.689, 11.156], [3.198, 4.107, 0.822], [8.245, 9.672, 3.198], [7.447, 7.319, 9.306], [8.134, 2.895, 6.023], [4.722, 8.369, 8.909], [3.715, 0.054, 2.705], [2.583, 10.977, 5.101], [0.926, 5.931, 0.052], [0.298, 1.024, 5.278], [9.599, 8.543, 7.441], [3.176, 6.828, 1.26], [2.278, 1.597, 0.982], [4.083, 11.223, 0.225], [10.249, 4.285, 10.33], [9.309, 4.725, 1.184], [10.471, 1.903, 7.24], [10.189, 3.103, 4.43], [7.561, 1.101, 2.22], [0.608, 7.377, 2.508], [2.605, 10.1, 9.31], [6.022, 8.774, 4.482], [7.11, 5.508, 6.564], [0.568, 5.39, 4.901], [5.779, 0.183, 3.995], [10.161, 10.883, 6.351], [3.728, 6.408, 7.033], [0.035, 0.197, 8.688], [5.994, 3.951, 4.718], [0.517, 2.874, 9.005], [3.599, 8.393, 5.165], [1.395, 7.231, 6.398], [9.609, 0.357, 3.826], [5.876, 1.381, 8.553], [0.97, 0.174, 2.799], [4.229, 4.975, 2.958], [3.235, 4.454, 5.253], [9.738, 5.744, 6.18], [11.444, 9.339, 8.915], [9.903, 6.171, 3.324], [7.292, 3.305, 0.306], [2.735, 9.193, 2.839]], "Te": [[6.537, 8.946, 9.102], [0.471, 3.529, 4.171], [7.895, 4.521, 5.167], [3.603, 8.072, 10.539], [7.65, 9.375, 5.117], [0.317, 7.13, 10.259], [4.747, 5.425, 4.762], [5.866, 0.899, 5.826], [2.388, 11.216, 1.391], [10.649, 4.243, 8.391], [0.831, 1.712, 7.443], [10.309, 1.507, 10.814], [6.74, 8.684, 1.377], [3.213, 3.563, 9.79], [0.809, 10.896, 4.515], [8.659, 5.521, 10.487], [10.62, 6.863, 4.893], [3.257, 2.827, 2.194], [8.933, 11.225, 2.145], [8.363, 3.172, 1.816], [4.717, 0.308, 9.794], [4.787, 5.595, 1.017], [0.965, 10.474, 10.128], [2.424, 7.336, 2.969], [9.914, 10.299, 8.113], [2.974, 8.148, 6.933]]}}, "structure_relaxed_by_dft": {"cubic_cell_side_angstrom": 11.634, "positions_angstrom": {"Hf": [[9.63, 1.376, 5.578], [8.402, 7.115, 7.404], [6.866, 2.695, 10.077], [5.687, 0.284, 1.629], [11.085, 5.915, 1.578], [2.039, 5.264, 6.913], [4.376, 10.103, 4.164]], "O": [[5.306, 9.803, 2.166], [2.331, 7.249, 9.545], [8.696, 1.715, 10.022], [7.742, 4.362, 9.413], [9.816, 2.01, 1.112], [8.509, 7.742, 5.248], [3.287, 1.565, 9.733], [5.025, 2.243, 1.896], [5.039, 3.666, 10.22], [10.265, 11.36, 11.13], [0.577, 5.444, 8.361], [4.454, 6.373, 10.878], [7.724, 0.503, 5.902], [5.149, 10.894, 6.139], [10.231, 7.029, 11.619], [5.688, 7.096, 1.979], [0.904, 8.804, 11.321], [6.009, 1.062, 11.225], [9.586, 6.145, 8.846], [0.914, 3.506, 6.462], [3.146, 3.995, 8.13], [6.806, 8.496, 7.333], [0.394, 4.353, 2.462], [7.316, 10.66, 1.026], [6.016, 8.686, 11.308], [3.216, 4.112, 0.868], [8.41, 9.863, 3.365], [7.554, 7.349, 9.399], [8.296, 2.971, 6.102], [4.774, 8.367, 9.074], [3.721, 0.008, 2.691], [2.635, 11.049, 5.085], [0.922, 5.967, 0.094], [0.358, 1.03, 5.305], [9.602, 8.725, 7.514], [3.168, 6.835, 1.338], [2.313, 1.605, 0.999], [4.112, 11.366, 0.219], [10.326, 4.353, 10.351], [9.455, 4.726, 1.189], [10.615, 1.904, 7.256], [10.358, 3.169, 4.502], [7.627, 1.127, 2.197], [0.616, 7.425, 2.554], [2.61, 10.065, 9.424], [6.101, 8.871, 4.419], [7.239, 5.561, 6.667], [0.574, 5.466, 4.982], [5.816, 0.147, 3.89], [10.18, 11.015, 6.335], [3.791, 6.469, 7.083], [0.164, 0.074, 8.56], [6.073, 3.989, 4.847], [0.496, 2.886, 9.036], [3.657, 8.455, 5.203], [1.469, 7.305, 6.499], [9.723, 0.547, 3.765], [5.93, 1.44, 8.715], [1.009, 0.143, 2.803], [4.275, 4.954, 3.037], [3.278, 4.484, 5.369], [9.84, 5.862, 6.23], [11.433, 9.393, 9.047], [10.019, 6.223, 3.385], [7.351, 3.357, 0.363], [2.742, 9.208, 2.875]], "Te": [[6.587, 8.948, 9.23], [0.519, 3.607, 4.234], [7.976, 4.58, 5.261], [3.601, 8.101, 10.636], [7.682, 9.46, 5.177], [0.289, 7.178, 10.431], [4.786, 5.419, 4.819], [5.91, 0.9, 5.666], [2.416, 11.338, 1.357], [10.756, 4.271, 8.433], [0.862, 1.749, 7.47], [10.344, 1.542, 10.88], [6.736, 8.739, 1.454], [3.207, 3.551, 9.939], [0.858, 11.017, 4.526], [8.731, 5.59, 10.514], [10.759, 6.911, 4.938], [3.289, 2.832, 2.222], [8.983, 11.352, 2.206], [8.478, 3.207, 1.822], [4.8, 0.35, 9.895], [4.786, 5.645, 1.049], [0.955, 10.502, 10.15], [2.422, 7.366, 3.019], [10.028, 10.472, 8.132], [3.068, 8.208, 6.975]]}}, "run_times": ["melt and quench on the learned potential PET-MAD-S 1.6 (with VASP's single points, to correct its pressure), 6 runs (99 to 102 atoms): 8,378 to 9,944 s each on 4 vCPUs (AMD EPYC).", "r²SCAN+rVV10 relaxation in VASP, 6 runs (99 to 102 atoms): 487 to 2,987 s each on 16 vCPUs (AMD EPYC, Intel Xeon).", "r²SCAN response to a field in VASP, 4 runs (99 to 102 atoms): 2,022 to 2,639 s each on 16 vCPUs (AMD EPYC).", "r²SCAN+rVV10 force constants in VASP, 4 runs (99 to 102 atoms): 553 to 1,057 s each on 16 vCPUs (AMD EPYC, Intel Xeon).", "r²SCAN+rVV10 elastic constants in VASP, 6 runs (99 to 102 atoms): 787 to 1,139 s each on 16 vCPUs (AMD EPYC, Intel Xeon).", "HSE06 levels in VASP, 4 runs (99 to 102 atoms): 146 to 288 s each on 16 vCPUs (AMD EPYC, Intel Xeon).", "r²SCAN optical spectrum in VASP, 4 runs (99 to 102 atoms): 608 to 1,183 s each on 16 vCPUs (AMD EPYC, Intel Xeon)."]}